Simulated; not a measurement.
{"formula": "ScZnIn2", "space_group": "Cmcm", "property": "plasma frequency and Fermi velocity", "method": {"name": "r²SCAN", "program": "The DFT code and BoltzTraP2 26.3.1", "known_error": "In our tests on 28 metals, its plasma frequencies missed the measured ones by 13% in the median and were mostly too high, most of all in the magnets Fe and FeSn, at 1.7 and 2.6 times the measured."}, "notes": ["BoltzTraP2 interpolated the bands from 218 irreducible k-points. The sums over the Fermi surface are at 300 K, without spin–orbit coupling. The plasma frequency is Drude's, unscreened. All electrons are taken to have one mean free path λ, which isn't calculated. Correlations that make electrons heavier are left out."], "structure": {"cell": {"a": 6.241, "b": 10.453, "c": 5.019}, "sites": [["Sc", "4c", 0, 0.1646, 0.25], ["Zn", "4c", 0, 0.6697, 0.25], ["In", "8g", 0.2401, 0.4134, 0.25]], "relaxed_in": "r²SCAN", "starting_structure": "a calculated one from the Open Quantum Materials Database"}, "values": {"plasma_frequency_eV": 4.38, "rms_fermi_velocity_1e5_m_per_s": 6.99, "resistivity_times_mean_free_path_1e-16_ohm_m2": 19.0, "lowest_plasma_frequency_eV": 4.21, "highest_plasma_frequency_eV": 4.46, "resistivity_times_mean_free_path_along_best_axis_1e-16_ohm_m2": 18.3, "resistivity_times_mean_free_path_along_worst_axis_1e-16_ohm_m2": 19.9}, "ground_state": {"method": "r²SCAN", "program": "dft", "energy_above_hull_meV_per_atom": 65, "magnetic_order": "none"}, "notes_on_the_results": {"notes": ["The plasma frequency is 4.46 eV along a, 4.46 along b and 4.21 along c, with a root mean square of 4.38. On their own k-mesh, these sums have 0.31 states per eV and atom at the Fermi level.", "The resistivity times λ is 18.3 × 10⁻¹⁶ Ω m² along c, 18.8 along a and 19.9 along b, with a harmonic mean of 19.0.", "The remaining notes are on the crystal's structure and ground state.", "The crystal lies 65 meV per atom above another structure of this formula, one from Alexandria in space group P4/mmm."]}, "run_times": {"this_property": ["r²SCAN single point with band energies (8 atoms, 256 k-points, bands at 92 k-points): 19 s on 4 vCPUs (Intel Xeon).", "r²SCAN single point with band energies, 2 runs (8 atoms, 256 k-points): 6 s (bands at 218 k-points) and 9 s (bands at 320 k-points) on 16 vCPUs (AMD EPYC).", "BoltzTraP2, band interpolation and Boltzmann transport, 2 runs (8 atoms): 9 s (5 bands, 218 irreducible k-points) and 10 s (4 bands, 92 irreducible k-points) on 4 vCPUs (Intel Xeon).", "Together these used 6.5 vCPU-minutes."]}}